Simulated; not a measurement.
{"formula": "BaBi2O4", "space_group": "R-3m", "property": "electric field gradients and quadrupole couplings", "method": {"name": "r²SCAN+rVV10", "program": "dft", "known_error": "In our tests on 74 crystals, 83 quadrupole couplings of various elements lay typically 10% from the measured ones, and within 25% four times in five, though small ones can be far off."}, "notes": ["The gradients are for atoms at rest. Vzz is the tensor's principal value of largest size. A coupling is the size of eQVzz/h, for the isotope's tabulated quadrupole moment Q (Stone, IAEA, INDC(NDS)-0833, 2021, and for Bi arXiv:2503.19488). A site's number counts its element's sites in the structure's order. The gradients are calculated with harder PAW data than usual, which can change the gradients at elements other than Bi by about a tenth.", "Spin–orbit coupling is left out, which can move the gradients at and beside Bi. In our tests it moved some heavy elements' by next to nothing, and Bi's in Bi₂Se₃ by over half.", "The remaining notes are on the crystal's structure and ground state.", "Without spin–orbit coupling, a wide gap in r²SCAN+rVV10 of an oxide of Bi is typically within about 10% of the measured edge of absorption."], "structure": {"cell": {"a": 4.024, "c": 30.299}, "sites": [["Ba", "3a", 0, 0, 0], ["Bi", "6c", 0, 0, 0.2242], ["O", "6c", 0, 0, 0.1093], ["O", "6c", 0, 0, 0.2907]], "relaxed_in": "r²SCAN+rVV10", "starting_structure": "a calculated one from the Alexandria database"}, "values": {"sites": {"Ba": {"Vzz_1e21_V_per_m2": 4.38, "asymmetry": 0.0, "isotope": "137Ba", "quadrupole_coupling_size_MHz": 25.0, "highest_NQR_line_MHz": 12.5}, "Bi": {"Vzz_1e21_V_per_m2": -77.9, "asymmetry": 0.0, "Vzz_axis": "along c (towards a neighbouring O)", "isotope": "209Bi", "quadrupole_coupling_size_MHz": 795, "highest_NQR_line_MHz": 132}, "O1": {"Vzz_1e21_V_per_m2": -8.64, "asymmetry": 0.0, "isotope": "17O", "quadrupole_coupling_size_MHz": 5.35, "highest_NQR_line_MHz": 1.6}, "O2": {"Vzz_1e21_V_per_m2": 7.97, "asymmetry": 0.0, "isotope": "17O", "quadrupole_coupling_size_MHz": 4.93, "highest_NQR_line_MHz": 1.48}}}, "ground_state": {"method": "r²SCAN+rVV10", "program": "dft", "energy_above_hull_meV_per_atom": 96, "magnetic_order": "none"}, "notes_on_the_results": {"notes": ["By Löwdin's projections, Bi's p orbital along the axis of Vzz holds 0.70 electrons, and the two across it 0.57 each on average. These counts move charge from anions to cations, so they compare only between sites with like neighbours, and to about 0.03 electron. In our tests an imbalance of under 0.2 electron followed the gradient poorly.", "The remaining notes are on the crystal's structure and ground state.", "The crystal lies 96 meV per atom above another structure of this formula, one built by analogy with a form of SrBi₂O₄, in space group C2/m."]}, "run_times": {"this_property": ["r²SCAN+rVV10 single point with electric field gradients (7 atoms, 338 k-points, 800 eV cutoff): 36 s on 4 vCPUs (AMD EPYC).", "r²SCAN+rVV10 single point (7 atoms, 338 k-points): 12 s on 4 vCPUs (AMD EPYC).", "Together these used 3.2 vCPU-minutes."]}}